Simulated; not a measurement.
{"series": "Loss of NCO from MMe2(NCO) as a radical, in the gas", "what_changes": "the central atom, M", "about": "These values are gathered from the members' own records, and the series may have further members that aren't given here. A pair of members is compared in the methods that have both. The methods disagree on it if two put it in opposite orders, each by more than any stated margin, and it's otherwise too close to tell if one is within that margin. Signs are counted likewise. A percentage is null where the mean size is within the margin. Agreement between methods doesn't show that they're right.", "quantities": [{"quantity": "the reaction's enthalpy at 298 K, in kJ/mol", "methods_and_checks": ["Single points, in Gaussian bases, on PBE0-D3(BJ) structures, with shared vibrational and spin–orbit terms. CCSD(T) is in a triple-zeta basis, with MP2's correction to quadruple zeta. A member may never have been made. The check that follows covers only the members that are marked as within it. On 36 measured main-group bond enthalpies (nearly all to H, halogens or alkyls, and none of them to Ga or In), ωB97M-V is off by a mean of 10 kJ/mol (3.1%), and passes the marks that were set beforehand."], "members": [{"member": "BMe2(NCO)", "ωB97M-V": 572.1, "PBE0-D3(BJ)": 562.1, "r²SCAN-D4": 546.7, "ωB97M(2)": 574.4, "CCSD(T)": 565.4}, {"member": "AlMe2(NCO)", "ωB97M-V": 535.4, "PBE0-D3(BJ)": 515.3, "r²SCAN-D4": 511.6, "ωB97M(2)": 534.5, "CCSD(T)": 528.9}, {"member": "GaMe2(NCO)", "ωB97M-V": 452.1, "PBE0-D3(BJ)": 448.7, "r²SCAN-D4": 441.1, "ωB97M(2)": 461.9, "CCSD(T)": 459.9}, {"member": "InMe2(NCO)", "ωB97M-V": 405.5, "PBE0-D3(BJ)": 398.8, "r²SCAN-D4": 390.1, "ωB97M(2)": 412.1, "CCSD(T)": 407.3}, {"member": "PMe2(NCO)", "ωB97M-V": 381.0, "PBE0-D3(BJ)": 373.8, "r²SCAN-D4": 360.6, "ωB97M(2)": 385.4, "CCSD(T)": 374.2}, {"member": "AsMe2(NCO)", "ωB97M-V": 337.2, "PBE0-D3(BJ)": 338.2, "r²SCAN-D4": 327.6, "ωB97M(2)": 348.6, "CCSD(T)": 337.4}, {"member": "SbMe2(NCO)", "ωB97M-V": 339.6, "PBE0-D3(BJ)": 339.5, "r²SCAN-D4": 330.9, "ωB97M(2)": 349.7, "CCSD(T)": 340.4}, {"member": "BiMe2(NCO)", "ωB97M-V": 307.5, "PBE0-D3(BJ)": 309.6, "r²SCAN-D4": 302.0, "ωB97M(2)": 317.5, "CCSD(T)": 309.9}], "agreement": {"margin": 4.0, "all methods": {"on_each_member's_sign": {"agree": 8, "disagree": 0}, "on_each_pair's_order": {"agree": 27, "disagree": 0, "too_close_to_tell": 1}}, "PBE0-D3(BJ) against ωB97M-V": {"on_each_member's_sign": {"agree": 8, "disagree": 0}, "on_each_pair's_order": {"agree": 27, "disagree": 0, "too_close_to_tell": 1}, "mean_difference": -5.55, "mean_absolute_difference_as_percent_of_the_mean_size": 1.5, "mean_absolute_difference_in_changes_between_members_as_percent_of_their_mean_size": 7.3}, "r²SCAN-D4 against ωB97M-V": {"on_each_member's_sign": {"agree": 8, "disagree": 0}, "on_each_pair's_order": {"agree": 27, "disagree": 0, "too_close_to_tell": 1}, "mean_difference": -15.0, "mean_absolute_difference_as_percent_of_the_mean_size": 3.6, "mean_absolute_difference_in_changes_between_members_as_percent_of_their_mean_size": 7.8}, "ωB97M(2) against ωB97M-V": {"on_each_member's_sign": {"agree": 8, "disagree": 0}, "on_each_pair's_order": {"agree": 27, "disagree": 0, "too_close_to_tell": 1}, "mean_difference": 6.71, "mean_absolute_difference_as_percent_of_the_mean_size": 1.7, "mean_absolute_difference_in_changes_between_members_as_percent_of_their_mean_size": 4.5}, "CCSD(T) against ωB97M-V": {"on_each_member's_sign": {"agree": 8, "disagree": 0}, "on_each_pair's_order": {"agree": 27, "disagree": 0, "too_close_to_tell": 1}, "mean_difference": -0.875, "mean_absolute_difference_as_percent_of_the_mean_size": 1.0, "mean_absolute_difference_in_changes_between_members_as_percent_of_their_mean_size": 5.4}}}, {"quantity": "the length of the bond that breaks, in Å", "methods_and_checks": ["Relaxed in PBE0-D3(BJ), in the DFT code. On 33 measured gas-phase bond lengths, PBE0-D3(BJ) is off by a mean of 0.009 Å (0.5%), and passes the marks that were set beforehand."], "members": [{"member": "BMe2(NCO)", "PBE0-D3(BJ)": 1.431}, {"member": "AlMe2(NCO)", "PBE0-D3(BJ)": 1.783}, {"member": "GaMe2(NCO)", "PBE0-D3(BJ)": 1.858}, {"member": "InMe2(NCO)", "PBE0-D3(BJ)": 2.075}, {"member": "PMe2(NCO)", "PBE0-D3(BJ)": 1.717}, {"member": "AsMe2(NCO)", "PBE0-D3(BJ)": 1.867}, {"member": "SbMe2(NCO)", "PBE0-D3(BJ)": 2.046}, {"member": "BiMe2(NCO)", "PBE0-D3(BJ)": 2.156}]}]}